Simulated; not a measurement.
{"formula": "SrLaAuSe2S", "space_group": "Cmcm", "property": "relaxed structure and formation energy", "method": {"name": "r²SCAN+rVV10", "program": "dft", "known_error": "On compounds with a large volume per atom in our tests, it missed measured formation enthalpies by 0.06 eV per atom and volumes by 1.7% on average. Its competing phases and elements may have used any of our builds. Put on one zero, their energies agreed within 0.13 meV per atom in nine of ten, but about one magnetic run in fifty ended in another state."}, "notes": ["A learned potential took the relaxation's first steps, and DFT finished it. No distortion of lower symmetry was looked for, except any that an order of spins or orbitals brings, so the crystal may be unstable against one.", "The values with spin–orbit coupling rest on a further run, with no atom moved. All the others leave it out.", "The hull is built from a list of measured and predicted phases of these elements, in the same method. Most of those were relaxed by a learned potential and then loosely by DFT, which in a few left the potential's cell as it was.", "In our tests the cohesive energies of 22 transition metals missed by 0.4 eV per atom on average, and a compound carries its elements' errors in proportion.", "Our list of phases has no other structure of this formula, so none was compared.", "The gap in r²SCAN+rVV10 is typically 20 to 30% too narrow, by our tests."], "structure": {"cell": {"a": 4.209, "b": 13.619, "c": 10.739}, "sites": [["Sr", "4c", 0, 0.2572, 0.25], ["La", "4a", 0, 0, 0], ["Au", "4c", 0, 0.5266, 0.25], ["Se", "8f", 0, 0.3492, 0.5653], ["S", "4c", 0, 0.9156, 0.25]], "relaxed_in": "r²SCAN+rVV10", "before_relaxation": {"source": "a calculated one from the Open Quantum Materials Database", "space_group": "Cmcm", "cell": {"a": 4.228, "b": 13.795, "c": 10.796}, "sites": [["Sr", "4c", 0, 0.2583, 0.25], ["La", "4a", 0, 0, 0], ["Au", "4c", 0, 0.528, 0.25], ["Se", "8f", 0, 0.3494, 0.5639], ["S", "4c", 0, 0.9166, 0.25]]}}, "values": {"formation_energy_eV_per_atom": -1.783, "energy_above_hull_meV_per_atom": 78, "cohesive_energy_eV_per_atom": 4.86, "band_gap_eV": 1.58, "gap_is_direct": true, "least_direct_gap_eV": 1.58, "density_g_per_cm3": 6.62, "volume_Å3_per_atom": 25.65, "magnetic_order": "none", "formation_energy_with_spin_orbit_eV_per_atom": -1.781, "band_gap_with_spin_orbit_eV": 1.53, "least_direct_gap_with_spin_orbit_eV": 1.53, "dimensions_of_bonding": 3, "is_polar": false, "nearest_neighbours_Å": {"Au–S": 2.59, "Au–Se": 2.61, "La–S": 2.92, "Sr–S": 3.01}, "neighbours": {"Sr": "2 S at 3.01 Å and 6 Se (4 at 3.24 and 2 at 3.61 Å)", "La": "2 S at 2.92 Å, 4 Se at 3.02 Å and 4 Au at 3.43 Å [LaS₂Se₄ octahedron, angles 87 to 93°]", "Au": "2 S at 2.59 Å, 2 Se at 2.61 Å and 4 La at 3.43 Å [AuS₂Se₂ tetrahedron, angles 99 to 112°]", "Se": "1 Au at 2.61 Å, 2 La at 3.02 Å and 3 Sr (2 at 3.24 and 1 at 3.61 Å)", "S": "2 Au at 2.59 Å (109° apart), 2 La at 2.92 Å and 2 Sr at 3.01 Å"}, "shortest_distances_of_other_pairs_Å": {"Sr–Au": 3.67}, "lowest_mixture_of_other_formulas": [{"formula": "LaSeS", "space_group": "P2_1/c", "share_of_atoms": 0.5, "formation_energy_eV_per_atom": -2.13, "structure_is_from": "the Materials Project"}, {"formula": "SrSe", "space_group": "Fm-3m", "share_of_atoms": 0.333, "formation_energy_eV_per_atom": -2.388, "structure_is_from": "the Materials Project"}, {"formula": "Au", "share_of_atoms": 0.167}], "energy_above_that_mixture_meV_per_atom": 78}, "notes_on_the_results": {"notes": ["Through its 6 Se and 2 S, Sr shares faces with 2 Sr, edges with 4 Sr, 6 La and 3 Au, and corners with 4 La and 4 Au. Through its 4 Se and 2 S, La shares edges with 6 Sr, 2 La and 4 Au, and corners with 4 Sr and 2 La (La–S–La 134°). Through its 2 Se and 2 S, Au shares edges with 3 Sr and 4 La, and corners with 4 Sr and 2 Au (Au–S–Au 109°).", "The formation energy is relative to fcc Sr (ferromagnetic in r²SCAN+rVV10, unlike the real metal; the moments lower that metal by about 8 meV per Sr atom), double hcp La, fcc Au, trigonal Se and orthorhombic S₈.", "No moments survive from a start with parallel spins.", "The band gap is direct, at Γ."]}, "run_times": {"relaxation_and_ground_state": ["The learned potential PET-MAD, first guess at the structure, which DFT may not use (12 atoms): 12 s on 4 vCPUs (AMD EPYC).", "r²SCAN+rVV10 single point, 3 runs (12 atoms): from 13 s (24 k-points) to 28 s (48 k-points, spin-polarised) on 4 vCPUs (AMD EPYC), summing to 65 s.", "r²SCAN+rVV10 relaxation (12 atoms, 48 k-points, 6 steps): 17 s on 16 vCPUs (AMD EPYC).", "r²SCAN+rVV10 single point with band energies (12 atoms, 48 k-points, bands at 52 k-points): 10 s on 16 vCPUs (AMD EPYC).", "r²SCAN+rVV10 single point with band energies (12 atoms, 48 k-points, bands at 4 k-points): 13 s on 4 vCPUs (AMD EPYC).", "r²SCAN+rVV10+SOC single point with band energies (12 atoms, 24 k-points, bands at 8 k-points): 19 s on 16 vCPUs (AMD EPYC).", "Together these used 18 vCPU-minutes."]}}